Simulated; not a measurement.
{"what": "The passage of one K atom through graphene with a four-atom hole (one C and its three neighbours) whose 6 rim atoms each carry one H.", "series": ["Metals through graphene with a four-atom hole (one C and its three neighbours) whose 6 rim atoms each carry one H (the metal changes)", "K through openings in graphene (the opening changes)"], "method": "Plane-wave PAW DFT in our DFT code, with a smooth cutoff about 510 eV, Gaussian smearing of 0.05 eV, a dipole correction and a search for lower electronic states at each minimum and top. Structures, and every value that names no other method, are from r²SCAN+rVV10 on a shifted 2×2 k-mesh, at its own lattice constant. The values of HSE06+rVV10, rev-vdW-DF2, RPBE are single points at those structures, and not their own minima or saddles. HSE06's rVV10 has our DFT code's own fitted damping. RPBE has no dispersion. Each value under energies includes the change that r²SCAN+rVV10 gave on a shifted 4×4 k-mesh. The periodic cell is neutral, with one guest, and the sheet free-standing, with no substrate, metal film or field. Energies are static, with no zero-point or thermal terms, and with collinear spin and no spin–orbit coupling.", "search": "The learned potential PET-MAD-S 1.6 proposed the structures: it dropped the atom on up to ten spots of each face (or of one, where they're alike) and put it at 16 random places in the sheet, all within 3.0 Å of the defect's middle, and relaxed 6 ways through, of which 1 had its minima relaxed in DFT. The minima and tops given here were then relaxed in r²SCAN+rVV10, with every atom free and the cell fixed, the tops by a climbing elastic band. The atom was also dropped into the widest channel in r²SCAN+rVV10 itself. The path is the lowest over all those hops, which may be joined through copies by symmetry. Hops that looked far lower than the highest weren't climbed. No path was tried on which the atom stays behind in place of one of the sheet's, so a lower route may exist.", "lab_check": "The barriers are unchecked, as we found no measured one for a metal's passage through a known opening. Against related measurements, mostly on supported sheets or bulk crystals, r²SCAN+rVV10 missed two of our marks. Taking a top under the free atom's energy plus 0.3 eV as passable, it gave 4 of 5 reported outcomes (3 of them inferred with DFT's help), but not the only one that was blocked, Au at bilayer silica. For K on graphene it gave a binding 46% (0.46 eV) stronger, and a height just over 7% lower, than those on graphite, against marks of 25% and 7%. It met our marks on 6 bond lengths in graphene's holes (1.2% off on average; 4 are EXAFS fits of N-doped carbon powders) and on adatoms' sites and magnetism (5 of 6 right, but not Co's site).", "known_errors": "The search can miss a lower path or minimum. A second one, with other random starts and twice the effort, moved 5 of 58 random cases' barriers by over 0.1 eV: one down by 0.4 eV (53%), and four up by 8 to 14%. Another learned potential led DFT to a barrier over 0.1 eV lower in 2 of 27 (by 4 to 5%), and to such a deeper minimum in 1 of 28 (by 7% of its binding). Cells about twice as large moved 10 barriers by 0.05 eV on average (1.5% of their mean, but 45% of the smallest), and their binding energies by up to 7%, though the cases that depend most on the k-mesh weren't among them. In 4 cases VASP, on the same structures, differed by up to 0.02 eV in the barrier (at most 8%) and up to 0.13 eV in the binding energy (29% of that one).", "definitions": "A minimum counts if the guest has pulled none of the sheet's atoms from its place and lies within 3.8 Å of the defect's axis, or else only where no other was found. A landing is the lowest such one that an atom dropped from that side relaxed into, which can lie within the sheet, or at which the proposed paths stopped at over 0.5 Å from the middle on that side, if the way from there has the same top. A barrier is the path's top over that landing, so it leaves out the energy to get away again afterwards. The binding energy is the free atom's and the empty sheet's, less that of the deepest minimum that counts, which needn't lie on the path. A height is over the sheet's middle plane, as that lies about the atom. The solid metal is bcc K.", "empty_sheet": {"cell": "C68H6", "unstrained_lattice_constant_A": 2.455, "faces_are_alike": true, "widest_straight_channel_radius_to_the_nuclei_A": 1.66, "buckling_A": 1.85, "cell_moment_muB": {"r²SCAN+rVV10": 2.0, "HSE06+rVV10": 2.0, "rev-vdW-DF2": 2.0, "RPBE": 2.0}, "work_function_of_the_upper_face_eV": 4.23, "about": "This is the lowest form that was found from starts near the plain cut. One whose atoms have hopped to other sites could be lower.", "largest_move_as_the_opening_relaxed_A": 1.59}, "free_atom_moment_muB": {"r²SCAN+rVV10": 1.0, "HSE06+rVV10": 1.0, "rev-vdW-DF2": 1.0, "RPBE": 1.0}, "energies": {"barrier_from_above_eV": {"r²SCAN+rVV10": 1.45, "HSE06+rVV10": 1.53, "rev-vdW-DF2": 1.37, "RPBE": 1.45}, "binding_energy_eV": {"r²SCAN+rVV10": 1.92, "HSE06+rVV10": 1.84, "rev-vdW-DF2": 1.83, "RPBE": 1.46}, "top_over_the_free_atom_eV": {"r²SCAN+rVV10": -0.47, "HSE06+rVV10": -0.31, "rev-vdW-DF2": -0.46, "RPBE": -0.01}, "deepest_minimum_over_the_solid_metal_eV": {"r²SCAN+rVV10": -1.0}, "top_over_the_solid_metal_eV": {"r²SCAN+rVV10": 0.45}, "deepest_minimum_over_an_adatom_on_the_perfect_sheet_eV": {"r²SCAN+rVV10": -0.46, "HSE06+rVV10": -0.51, "rev-vdW-DF2": -0.58, "RPBE": -0.57}, "top_over_an_adatom_on_the_perfect_sheet_eV": {"r²SCAN+rVV10": 0.98, "HSE06+rVV10": 1.02, "rev-vdW-DF2": 0.79, "RPBE": 0.87}}, "agreement": {"barrier_from_above": "The 4 functionals span 0.16 eV (11% of r²SCAN+rVV10's value), and agree on the sign.", "binding_energy": "The 4 functionals span 0.46 eV (24% of r²SCAN+rVV10's value), and agree on the sign.", "top_over_the_free_atom": "The 4 functionals span 0.46 eV (98% of r²SCAN+rVV10's value), and agree on the sign."}, "rates": {"about": "log₁₀ of the passages a second of an atom at the upper landing, by Arrhenius's law with an assumed, and not calculated, attempt frequency of 10¹³ per second. It leaves out getting away on the far side, and the atom's leaving by easier ways.", "at_100_C": {"r²SCAN+rVV10": -6.6, "HSE06+rVV10": -7.7, "rev-vdW-DF2": -5.5, "RPBE": -6.6, "spread_in_decades": 2.2}, "at_400_C": {"r²SCAN+rVV10": 2.1, "HSE06+rVV10": 1.5, "rev-vdW-DF2": 2.7, "RPBE": 2.1, "spread_in_decades": 1.2}}, "landing_from_above": {"height_A": 2.43, "nearest_neighbours_A": {"C": [2.77, 2.92]}, "guest_hirshfeld_moment_muB": 0.0, "guest_bader_charge_e": 0.9, "largest_move_of_a_sheet_atom_A": 0.73, "cell_moment_muB": {"r²SCAN+rVV10": 1.0, "HSE06+rVV10": 1.0, "rev-vdW-DF2": 1.0, "RPBE": 1.0}, "work_function_of_the_upper_face_eV": 3.24}, "top_of_the_path": {"height_A": -0.93, "nearest_neighbours_A": {"H": [2.17, 2.17, 2.37, 2.37, 2.48, 2.49], "C": [2.78, 2.78, 2.79, 2.79, 2.97, 2.97]}, "guest_hirshfeld_moment_muB": 0.01, "guest_bader_charge_e": 0.83, "largest_move_of_a_sheet_atom_A": 1.94, "cell_moment_muB": {"r²SCAN+rVV10": 1.0, "HSE06+rVV10": 1.0, "rev-vdW-DF2": 0.88, "RPBE": 0.99}, "work_function_of_the_upper_face_eV": 4.2, "energy_of_bending_the_sheet_alone_eV": 1.01}, "path": {"about": "From above to below, in r²SCAN+rVV10, without the finer mesh. Energies count from the landing from above, and the images' include the smearing's entropy.", "steps": [{"minimum_eV": 0.0, "height_A": 2.43, "nearest_neighbours_A": {"C": [2.77, 2.92]}}, {"hop": "climbed", "top_eV": 1.44, "images_height_A": [2.43, 2.27, 1.71, 0.49, -0.93, -2.24, -2.61, -2.53, -2.43], "images_eV": [0.0, 0.06, 0.23, 0.96, 1.44, 0.92, 0.45, 0.09, 0.0], "images_cell_moment_muB": [1.0, 1.0, 1.0, 1.0, 1.0, 1.0, 1.0, 1.0, 1.0]}, {"minimum_eV": 0.0, "height_A": -2.43, "nearest_neighbours_A": {"C": [2.77, 2.92]}}], "crosses_this_far_from_the_axis_A": 0.3}, "structures": {"about": "Cartesian positions in Å, from r²SCAN+rVV10, of the guest and of 24 of the sheet's atoms about its way.", "cell": [[14.728, 0.0, 0.0], [-7.364, 12.755, 0.0], [0.0, 0.0, 14.0]], "empty": ["C -1.37 2.21 0.92", "C -1.26 3.55 0.54", "C 1.23 -2.29 -0.92", "C 2.45 -2.87 -0.54", "C 2.52 0.05 -0.02", "C 3.68 -0.70 -0.20", "C 1.30 2.16 0.02", "C 2.51 1.45 0.00", "C -0.01 4.25 0.35", "C 1.24 3.54 0.20", "C -3.67 -0.69 0.25", "C -3.65 -2.11 0.00", "C -2.43 -2.83 -0.25", "C -2.55 0.05 0.67", "C -3.72 2.15 0.33", "C -2.54 1.46 0.68", "C -1.23 -2.23 -0.67", "C -0.01 -2.93 -0.68", "H -1.23 -1.19 -0.97", "H -1.65 -0.47 0.97", "H -0.54 1.70 1.38", "H 0.41 1.59 -0.18", "H 1.58 -0.44 0.17", "H 1.20 -1.31 -1.38"], "landing_from_above": ["K 1.61 -1.94 1.76", "C -1.33 2.19 0.83", "C -1.24 3.55 0.50", "C 1.21 -2.37 -1.10", "C 2.45 -2.90 -0.70", "C 2.51 0.10 -0.38", "C 3.67 -0.69 -0.39", "C 1.31 2.20 -0.20", "C 2.51 1.48 -0.19", "C 0.00 4.25 0.30", "C 1.24 3.55 0.12", "C -3.66 -0.69 0.26", "C -3.65 -2.11 0.02", "C -2.43 -2.84 -0.23", "C -2.53 0.05 0.63", "C -3.72 2.15 0.39", "C -2.52 1.45 0.66", "C -1.24 -2.26 -0.70", "C -0.02 -2.96 -0.73", "H -1.25 -1.24 -1.05", "H -1.60 -0.47 0.84", "H -0.46 1.67 1.18", "H 0.42 1.67 -0.51", "H 1.54 -0.33 -0.55", "H 1.16 -1.46 -1.66"], "top_of_the_path": ["K -0.31 0.18 -1.02", "C -1.28 2.18 0.65", "C -1.22 3.54 0.31", "C 1.16 -2.40 -1.02", "C 2.43 -2.89 -0.63", "C 2.66 0.20 -1.02", "C 3.71 -0.66 -0.64", "C 1.41 2.36 -0.73", "C 2.57 1.56 -0.64", "C 0.01 4.26 0.13", "C 1.28 3.60 -0.10", "C -3.68 -0.71 0.32", "C -3.68 -2.14 0.13", "C -2.48 -2.90 -0.09", "C -2.53 0.02 0.65", "C -3.70 2.14 0.37", "C -2.48 1.43 0.60", "C -1.34 -2.40 -0.73", "C -0.07 -3.00 -0.63", "H -1.54 -1.56 -1.37", "H -1.65 -0.53 0.95", "H -0.36 1.69 0.95", "H 0.58 2.12 -1.38", "H 1.93 -0.18 -1.72", "H 1.12 -1.58 -1.71"]}, "run_times": ["relaxation with r²SCAN+rVV10 in our DFT code (2 atoms): 4 s on 8 vCPUs (AMD EPYC).", "starting structures, relaxed by the learned potential PET-MAD-S 1.6 (74 atoms): 132 s on 4 vCPUs (AMD EPYC).", "r²SCAN+rVV10 relaxations in our DFT code, with searches for lower electronic states, 16 runs (74 to 75 atoms): 187 to 582 s each on 16 vCPUs (AMD EPYC, Intel Xeon).", "a search for resting places and paths, by the learned potential PET-MAD-S 1.6 (75 atoms): 505 s on 8 vCPUs (Intel Xeon).", "r²SCAN+rVV10 climbing elastic band in our DFT code, with a search for lower electronic states at its top (75 atoms): 822 s on 16 vCPUs (AMD EPYC).", "single points in our DFT code, with searches for lower electronic states, by r²SCAN+rVV10, rev-vdW-DF2, RPBE, 4 runs (1 to 75 atoms): 69 to 436 s each on 16 vCPUs (AMD EPYC).", "HSE06+rVV10 single point in our DFT code, started from r²SCAN+rVV10's, with searches for lower electronic states, 4 runs (1 to 75 atoms): 12 to 47 s each on one H200.", "single points in our DFT code, with searches for lower electronic states, by r²SCAN+rVV10 (74 atoms): 142 s on 16 vCPUs (AMD EPYC).", "r²SCAN+rVV10 relaxation of the solid metal in our DFT code (1 atoms): 16 s on 8 vCPUs (AMD EPYC)."]}